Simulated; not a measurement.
{"formula": "RbBiP4O12", "space_group": "C2/c", "property": "electric field gradients and quadrupole couplings", "method": {"name": "r²SCAN", "program": "dft", "known_error": "In our tests on 74 crystals, 83 quadrupole couplings of various elements lay typically 10% from the measured ones, and within 25% four times in five, though small ones can be far off."}, "notes": ["The gradients are for atoms at rest. Vzz is the tensor's principal value of largest size. A coupling is the size of eQVzz/h, for the isotope's tabulated quadrupole moment Q (Stone, IAEA, INDC(NDS)-0833, 2021, and for Bi arXiv:2503.19488). A site's number counts its element's sites in the structure's order. The gradients are calculated with harder PAW data than usual, which can change the gradients at elements other than Bi by about a tenth.", "Spin–orbit coupling is left out, which can move the gradients at and beside Bi. In our tests it moved some heavy elements' by next to nothing, and Bi's in Bi₂Se₃ by over half.", "The remaining notes are on the crystal's structure and ground state.", "With spin–orbit coupling a gap in r²SCAN is usually too narrow, so it needn't be nearer the real one than the gap without."], "structure": {"cell": {"a": 7.856, "b": 12.697, "c": 10.586, "beta": 110.85}, "sites": [["Rb", "4e", 0, 0.1828, 0.25], ["Bi", "4e", 0, 0.8773, 0.25], ["P", "8f", 0.0386, 0.3318, 0.9947], ["P", "8f", 0.2164, 0.4787, 0.4376], ["O", "8f", 0.0681, 0.25, 0.6031], ["O", "8f", 0.0686, 0.4282, 0.9094], ["O", "8f", 0.0947, 0.3767, 0.4328], ["O", "8f", 0.1463, 0.0094, 0.4233], ["O", "8f", 0.2073, 0.2993, 0.1072], ["O", "8f", 0.227, 0.0279, 0.6816]], "relaxed_in": "r²SCAN", "starting_structure": "a guess, made by putting other elements into another crystal's structure, and relaxing or resizing it with learned potentials"}, "values": {"sites": {"Rb": {"Vzz_1e21_V_per_m2": -2.86, "asymmetry": 0.74, "isotope": "87Rb", "quadrupole_coupling_size_MHz": 9.24, "highest_NQR_line_MHz": 5.03}, "Bi": {"Vzz_1e21_V_per_m2": 5.73, "asymmetry": 0.58, "Vzz_axis": "along b", "isotope": "209Bi", "quadrupole_coupling_size_MHz": 58.5, "highest_NQR_line_MHz": 9.48}, "P1": {"Vzz_1e21_V_per_m2": -7.53, "asymmetry": 0.7}, "P2": {"Vzz_1e21_V_per_m2": -8.35, "asymmetry": 0.58}, "O1": {"Vzz_1e21_V_per_m2": 8.76, "asymmetry": 0.13, "isotope": "17O", "quadrupole_coupling_size_MHz": 5.42, "highest_NQR_line_MHz": 1.62}, "O2": {"Vzz_1e21_V_per_m2": 13.5, "asymmetry": 0.22, "isotope": "17O", "quadrupole_coupling_size_MHz": 8.37, "highest_NQR_line_MHz": 2.49}, "O3": {"Vzz_1e21_V_per_m2": 13.8, "asymmetry": 0.38, "isotope": "17O", "quadrupole_coupling_size_MHz": 8.57, "highest_NQR_line_MHz": 2.5}, "O4": {"Vzz_1e21_V_per_m2": 8.87, "asymmetry": 0.35, "isotope": "17O", "quadrupole_coupling_size_MHz": 5.49, "highest_NQR_line_MHz": 1.61}, "O5": {"Vzz_1e21_V_per_m2": 8.97, "asymmetry": 0.39, "isotope": "17O", "quadrupole_coupling_size_MHz": 5.55, "highest_NQR_line_MHz": 1.62}, "O6": {"Vzz_1e21_V_per_m2": 8.87, "asymmetry": 0.28, "isotope": "17O", "quadrupole_coupling_size_MHz": 5.49, "highest_NQR_line_MHz": 1.62}}}, "ground_state": {"method": "r²SCAN", "program": "dft", "energy_above_hull_meV_per_atom": 0, "magnetic_order": "none"}, "notes_on_the_results": {"notes": ["By Löwdin's projections, Bi's p orbital along the axis of Vzz holds 0.42 electrons, and the two across it 0.44 each on average. These counts move charge from anions to cations, so they compare only between sites with like neighbours, and to about 0.03 electron. In our tests an imbalance of under 0.2 electron followed the gradient poorly.", "The remaining notes are on the crystal's structure and ground state.", "Without spin–orbit coupling, a wide gap in r²SCAN of an oxide of Bi is typically within about 10% of the measured edge of absorption."]}, "run_times": {"this_property": ["r²SCAN single point with electric field gradients (36 atoms, 100 k-points, 800 eV cutoff): 48 s on 16 vCPUs (Intel Xeon).", "r²SCAN single point (36 atoms, 100 k-points): 32 s on 16 vCPUs (Intel Xeon).", "Together these used 21 vCPU-minutes."]}}